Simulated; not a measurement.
{"fragment": "CCHCH2O", "formula": "C3H3O", "face": "Co(0001)", "about": "Part of a network of reactions for the thermal atomic layer deposition of Co on itself. The slab was cut from the crystal at rev-vdW-DF2's lattice (a = 2.478, c = 4.003 Å), and is 6.0 Å thick, with its lowest 50% of atoms held. It's a magnet in rev-vdW-DF2, with up to 1.7 μB on an atom, and the learned potentials that proposed its structures take no spin. In rev-vdW-DF2's tests of this slab with Cl, CO and an adatom, a finer k-mesh than the energies' moved an energy of adsorption by up to 0.02 eV (1.2%), a wider cell (where the site was the same) by 0.01 eV (0.7%), and more held layers by 0.02 eV (0.9%), where the percentages are of those energies' mean size. r²SCAN+rVV10 makes the clean slab a stronger magnet than rev-vdW-DF2 does (1.80 μB an atom against 1.67), and can stand apart on it: counted from CH₄ and H₂, it puts a C atom 0.67 eV higher, against at most 0.13 on the pure metals without spin.", "method": "Plane-wave PAW DFT. rev-vdW-DF2 made the structures and vibrations, from starts that learned potentials proposed, and r²SCAN+rVV10, optB88-vdW and RPBE are single points on those structures. optB88-vdW is close kin to rev-vdW-DF2, so their agreement shows little, and RPBE has no dispersion, so it binds large fragments too weakly. A star marks what is adsorbed. Each fragment is alone in its cell on a clean face, where a film that grows is crowded and rough. Energies are electronic, with no zero-point energy unless they say so. The slab is Co64, with its lowest 32 atoms held, in a cell of 0.85 nm² by 22.5 Å, with a dipole correction. Its k-mesh is 2×2 shifted for structures and 3×3 shifted for energies, which are extrapolated from a Gaussian smearing of 0.2 eV. Each energy had a search for lower electronic states. rev-vdW-DF2's also tested for a magnet, and the other methods have spin only where it found one. Free molecules and solids were relaxed in rev-vdW-DF2 too, in cells and meshes of their own, and each method has one cutoff for them and the slab. Atoms count as bonded within 1.22 times the sum of their covalent radii plus 0.1 Å, and hollows of different stacking aren't told apart. Wavenumbers are with the slab held still, so by the reduced mass the stretch of a bond to one of its atoms is too low, by up to about half where that atom is much the lighter.", "search": "The learned potential PET-MAD relaxed 112 starts, which were made by docking it at random sites. It then tried 64 changes to the lowest. Another learned potential relaxed 144 more starts. DFT relaxed 5 of the proposed structures.", "known_errors": ["Against 9 binding energies of H, O and small molecules on Ru, Rh and Ir, derived from measurements, the mean absolute error was 0.33 eV (29% of the mean size) in rev-vdW-DF2, 0.49 (43%) in r²SCAN+rVV10, 0.33 (29%) in optB88-vdW and 0.29 (25%) in RPBE. In rev-vdW-DF2, all of them were too strong. RPBE's error is mostly that of NH₃ and two alkanes, which it binds too weakly or not at all. In rev-vdW-DF2, 7 differences between them of over 0.2 eV (0.61 on average) were 25% off, and 100% had the right sign. So rev-vdW-DF2 missed our pass mark (0.2 eV and 25%, with differences under 50% off and 85% right in sign). Trends between faces are barely tested. No measured case had a halogen, a precursor or a large ligand, or was on Mo or a compound.", "A random 75 early fragments were searched again, about three times as hard and from another seed. In rev-vdW-DF2 that found a state over 0.1 eV lower (3% of a mean formation energy) in 6 of them, by at most 0.8 eV. The larger ones among them had had about 50 to 65 starts on PET-MAD, where later ones have 112."], "first_starts_that_became_something_else_on_PET-MAD": {"CCHCO* + 2 H*": 16, "CCHCHO* + H*": 11, "CCCHO* + 2 H*": 1}, "formation_energy_eV": {"reaction": "3 CH4(g) + H2O(g) → CCHCH2O* + 5.5 H2(g)", "rev-vdW-DF2": 3.22, "r²SCAN+rVV10": 3.61, "optB88-vdW": 3.2, "RPBE": 4.85, "range": "1.65 eV, 44% of their mean size (0.41 eV without RPBE)", "signs": "agree"}, "in_rev-vdW-DF2": {"bonded": "C to 3 Co; C to 1 Co; O to 3 Co", "bonds_to_the_slab_Å": {"C1–Co(s)": [1.81, 1.93, 1.93], "C2–Co(s)": [2.3], "O7–Co(s)": [1.97, 2.0, 2.05]}, "own_bonds_Å": {"C1–C2": 1.39, "C2–H3": 1.09, "C2–C4": 1.51, "C4–H5": 1.11, "C4–H6": 1.1, "C4–O7": 1.45}, "bader_charge_e": -1.08, "bader_charges_e": {"C1": -0.53, "C2": -0.09, "H3": 0.06, "C4": 0.47, "H5": 0.04, "H6": 0.03, "O7": -1.06}, "work_function_eV": {"clean": 5.21, "with_it": 4.48}, "d_band_centre_of_the_bonded_atoms_when_clean_eV": -1.39, "moment_of_the_cell_μB": {"clean": 106.89, "with_it": 105.28}, "largest_move_of_a_slab_atom_Å": 0.12, "wavenumbers_cm-1": "128 199 233 281 332 351 446 487 669 729 880 955 969 1152 1155 1275 1402 1429 2897 2962 3042", "poses_and_their_eV_above_it_on_the_structures_mesh": [["C to 3 Co; C to 1 Co; O to 3 Co", 0.0], ["C to 3 Co; C to 1 Co; O to 2 Co", 0.02], ["C to 3 Co; C to 1 Co; O to 2 Co", 0.13], ["C to 3 Co; C to 1 Co; O to 3 Co", 0.14]], "structure_Å": "C1 0.00 0.00 1.23; C2 -0.95 0.00 2.24; H3 -1.05 -0.83 2.95; C4 -1.48 1.36 2.61; H5 -0.83 1.85 3.36; H6 -2.51 1.33 3.01; O7 -1.45 2.16 1.41; Co(s) -1.42 -0.64 0.08; Co(s) 1.19 -0.65 0.03; Co(s) -0.06 1.56 0.10; Co(s) -2.68 1.53 0.00; Co(s) -1.36 3.72 0.08"}, "run_times": ["a search for a fragment's poses with the learned potential PET-MAD (71 atoms): 495 s on 16 vCPUs (AMD EPYC).", "relaxations with a learned potential, and not DFT (71 atoms): 16 s on one shared H100.", "rev-vdW-DF2 relaxation of a slab, 6 runs (64 to 71 atoms): 82 to 988 s each on 16 vCPUs (AMD EPYC, Intel Xeon).", "rev-vdW-DF2 single point on a slab, with a search for lower electronic states, 4 runs (64 to 71 atoms): 138 to 294 s each on 16 vCPUs (AMD EPYC, Intel Xeon).", "r²SCAN+rVV10 single point on a slab, with a search for lower electronic states, 2 runs (64 to 71 atoms): 241 to 786 s each on 16 vCPUs (AMD EPYC, Intel Xeon).", "optB88-vdW single point on a slab, with a search for lower electronic states, 2 runs (64 to 71 atoms): 229 to 277 s each on 16 vCPUs (AMD EPYC, Intel Xeon).", "RPBE single point on a slab, with a search for lower electronic states, 2 runs (64 to 71 atoms): 124 to 143 s each on 16 vCPUs (AMD EPYC).", "rev-vdW-DF2 force constants of an adsorbate by finite differences in the DFT code, 2 runs (71 atoms): 1,112 to 1,176 s each on 16 vCPUs (Intel Xeon)."]}